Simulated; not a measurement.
{"property": "adsorption energy", "adsorbate": "HfCl4", "adsorbate_name": "hafnium tetrachloride", "adsorbate_formula": "Cl4Hf", "surface": "bare β-Mo₂N(001)", "series": ["Adsorption of compounds of Hf on bare β-Mo₂N(001), changing the ligands", "Adsorption of the compounds MCl4 on bare β-Mo₂N(001), changing the central atom M", "Adsorption of HfCl4 on the bare (100) faces of cubic nitrides and carbides, changing the compound"], "definition": "The energy of the slab with one adsorbate, less those of the relaxed clean slab and the free adsorbate, so that a negative one means binding. It has no zero-point, thermal or spin–orbit term.", "method": "Plane-wave PAW DFT, with a dipole correction and Gaussian smearing of 0.2 eV, extrapolated to none. r²SCAN+rVV10 relaxed the slabs at a cutoff of 570 eV with a shifted 2×2 mesh, and their energies are single points with a Γ-centred 3×3 mesh. rev-vdW-DF2 and vdW-DF2 each relaxed the lowest structure and its references again, with no search of its own (so a looser form may be lower in it) and with the slab scaled to its own lattice, at 510 eV (570 for vdW-DF2). The free adsorbate is in a box, at Γ with 0.01 eV of smearing. The DFT code's cutoffs are the middle of a smooth edge, and its single points have its search for lower electronic states. The slab's runs have no spin, though r²SCAN+rVV10 would lower the clean one's free energy at this smearing by 0.04 eV by making it magnetic, which is probably an artefact.", "slab": "The slab was cut from the bulk crystal, with 4 atomic layers. The lowest 2 are held at the bulk's places. The best arrangements from annealing with the learned potential PET-MAD-S were at most 0.01 eV lower in DFT. Its cell has 64 Mo and 32 N, and one adsorbate on one side, which is 0.69 per nm².", "search": "The learned potential PET-MAD with D3 and another learned potential proposed poses from 208 starts and 48 further moves. DFT took a few steps in 8 trials, and went on to relax 3. The search was for the whole molecule, and didn't look for its reactions, whose products may lie much lower. Starts were put in contact, so a barrier may lie between the gas and a structure here.", "known_errors": "Against 5 measured energies of small molecules on RuO₂, IrO₂ and TiN, r²SCAN+rVV10 failed our check. It missed them by 0.47 eV on average (41% of their mean), mostly binding too strongly. The other methods' errors in the energies were 31% in rev-vdW-DF2, 17% in vdW-DF2 and 36% in RPBE. None of those adsorbates had Cl or Hf. Against the RPA on its own structures, on Cu, Ru, Mo and TiN, r²SCAN+rVV10 bound molecules more strongly by 0.42 eV on average (44%, in 38 cases), and atoms and radicals by 0.45 eV (12%, in 17). rev-vdW-DF2 did so by 21% and 13%. In 70 random cases, two searches that were at least as thorough as this one differed by over 0.05 eV in five (by up to 1.2 eV, or about 50%), and in a sixth only one of them found a minimum with the molecule whole. So a lower structure is missed in a few per cent or more. In 25 cases, 1.3 to 2 times the area moved the energy by 0.02 eV on average (1%), and 0.19 at most. On ten metallic faces two more held layers moved CO's and O's energies by 0.06 eV on average (2%), and by 0.13 at most.", "notes": ["The energies here count from a higher, metastable form."], "adsorption_energy_eV": {"r²SCAN+rVV10": -4.07, "rev-vdW-DF2": -3.59, "vdW-DF2": -2.53}, "agreement": "The 3 functionals agree on the sign. They span 1.54 eV, or 38% of r²SCAN+rVV10's value.", "log10_of_the_desorption_rate_per_s": {"about": "Only an estimate, which takes the binding energy for the barrier. Its prefactor of 1e16 per second is assumed, and could be off by two or three powers of ten. Each 0.1 eV of error in the energy is about another, and r²SCAN+rVV10 mostly binds too strongly, so the true rate is probably higher, and may lie outside the range. A reaction may come first.", "150 °C": {"r²SCAN+rVV10": -32, "range_over_the_functionals": [-32, -14]}, "300 °C": {"r²SCAN+rVV10": -20, "range_over_the_functionals": [-20, -6]}}, "in_r²SCAN+rVV10": {"geometry": {"about": "A bond here is a distance within 0.4 Å of the sum of two covalent radii, or 0.3 Å with H.", "binding": "Its Hf is bonded to 4 Mo of the surface; 4 of its Cl are each bonded to 1 Mo of the surface.", "bonds_to_the_surface": {"adsorbate Hf (which had bonds to 4 Cl) to surface Mo (which had 3 N among its neighbours)": {"ang": [2.9, 2.91], "bond_index_ICOBI": [0.44, 0.44]}, "adsorbate Hf (which had bonds to 4 Cl) to surface Mo (which had 2 N among its neighbours)": {"ang": [2.99, 2.99], "bond_index_ICOBI": [0.38, 0.38]}, "adsorbate Cl (which had bonds to 1 Hf) to surface Mo (which had 3 N among its neighbours)": {"ang": [2.54, 2.54], "bond_index_ICOBI": [0.35, 0.35]}, "adsorbate Cl (which had bonds to 1 Hf) to surface Mo (which had 2 N among its neighbours)": {"ang": [2.54, 2.54], "bond_index_ICOBI": [0.32, 0.32]}}, "height_of_its_lowest_Hf_over_the_outermost_Mo_and_N_ang": 1.95, "its_most_changed_bonds_free_and_adsorbed_ang": {"Hf–Cl": [[2.3, 2.488], [2.3, 2.486], [2.3, 2.473], [2.3, 2.473]]}, "largest_move_in_the_slab_but_for_H_ang": {"N": 0.15}, "shortest_distance_to_its_periodic_images_ang": 8.57}, "parts_of_the_energy_eV": {"straining_the_slab": 0.55, "straining_the_adsorbate": 2.93, "joining_the_two_in_those_shapes": -7.55}, "rVV10's_term_within_the_whole_eV": -0.81, "bader_charges_e": {"net_on_the_adsorbate's_atoms": -0.79, "at_its_closest_bonds_before_and_after": {"adsorbate Hf (which had bonds to 4 Cl)": [2.39, 1.87], "surface Mo (which had 3 N among its neighbours)": [0.94, 0.9], "adsorbate Cl (which had bonds to 1 Hf)": [-0.6, -0.67], "surface Mo (which had 2 N among its neighbours)": [0.62, 0.69]}}, "dipole_of_the_free_adsorbate_debye": 0.01, "work_function_clean_and_covered_eV": [3.79, 4.04], "d_band_centre_of_the_clean_site_from_the_fermi_level_eV": {"Mo": -0.35}, "vibrations": {"about": "Harmonic and unscaled. The slab is fixed but for atoms bonded to the adsorbate (unless 6.5 or more times as heavy as their partner), so some modes are partly the slab's. The zero-point change is with all of it fixed. The adsorbed list has only modes with over 12% of their kinetic energy on the adsorbate, so it may lack the Hf–Mo stretching against the surface, in which mostly the slab's lighter atom moves. Modes against the surface are rough, and those under 100 cm⁻¹ aren't listed.", "free_per_cm": [398, 396, 396, 383, 103, 103, 103, 103, 103], "adsorbed_per_cm": [299, 296, 291, 276, 253, 245, 228, 219, 195, 177, 176, 168, 154, 154, 151, 145, 131, 126], "change_of_zero_point_energy_on_adsorption_eV": 0.03}, "other_relaxed_structures": [{"binding": "Its Hf is bonded to 1 N of the surface; 4 of its Cl are each bonded to 1 Mo of the surface.", "closest_bonds": ["adsorbate Hf (which had bonds to 4 Cl) to surface N (which had bonds to 5 Mo), 1.99 Å", "adsorbate Cl (which had bonds to 1 Hf) to surface Mo (which had 2 N among its neighbours), 2.60 Å"], "energy_from_the_same_zero_eV": -3.52}], "structure": {"about": "In Å, from the slab's nearest atom, with z along the outward normal.", "cell_ang": [[12.014, 0.0, 0.0], [0.0, 12.014, 0.0], [0.0, 0.0, 27.0]], "adsorbate": ["Hf 1.48 -1.48 2.02", "Cl -0.24 -3.20 2.46", "Cl 3.20 -3.20 2.52", "Cl 3.20 0.25 2.46", "Cl -0.24 0.25 2.52"], "nearest_atoms_of_the_slab": ["Mo 0.00 0.00 0.00", "Mo 2.96 -2.95 0.00", "Mo -0.03 -2.98 -0.07", "Mo 2.99 0.03 -0.07", "N 1.48 -4.57 0.12", "N -1.61 -1.47 0.12", "N 4.57 -1.48 0.12", "N 1.47 1.61 0.12", "Mo -0.05 -6.05 -0.07", "Mo 3.01 3.10 -0.07", "Mo 6.05 0.06 -0.07", "Mo -3.10 -3.01 -0.07", "Mo 1.48 -1.47 -1.80", "Mo -0.02 3.05 -0.17", "Mo -3.04 0.02 -0.17", "Mo 6.00 -2.97 -0.17", "Mo 2.98 -6.00 -0.17"]}}, "as_the_other_functionals_relaxed_it": {"rev-vdW-DF2": {"lattice_longer_by_percent": 0.3, "bond_from_its_Hf_to_Mo_ang": 2.93}, "vdW-DF2": {"lattice_longer_by_percent": 2.9, "bond_from_its_Hf_to_Mo_ang": 3.01}}, "orbital_levels_from_the_vacuum_eV": {"about": "An empty level within 1.2 eV of the vacuum is left out.", "r²SCAN+rVV10": {"free_adsorbate": {"highest_filled": -8.66, "lowest_empty": -2.77}}}, "runs_below": "They are those on the slab with its adsorbate, and any that ran out of memory. The references' had like inputs, and are left out with their warnings. The first steps were stopped after six on purpose, which the DFT code can call a failure.", "run_times": ["relaxations with a learned potential, and not DFT (101 atoms): 37 s on one shared H100.", "search for poses with the learned potential PET-MAD-S 1.6.0 and D3 (101 atoms): 1,106 s on 16 vCPUs (AMD EPYC).", "r²SCAN+rVV10 first steps from several poses in the DFT code, 2 runs (101 atoms): 1,257 to 1,370 s each on 8 vCPUs (AMD EPYC).", "r²SCAN+rVV10 relaxation (101 atoms): 282 s on 8 vCPUs (AMD EPYC).", "r²SCAN+rVV10 forces at displaced structures, for vibrations, in the DFT code (101 atoms): 7,262 s on 8 vCPUs (AMD EPYC).", "r²SCAN+rVV10 single point, 2 runs (101 atoms): 389 to 565 s each on 16 vCPUs (AMD EPYC).", "rev-vdW-DF2 relaxation (101 atoms): 218 s on 8 vCPUs (AMD EPYC).", "rev-vdW-DF2 single point (101 atoms): 90 s on 16 vCPUs (AMD EPYC).", "vdW-DF2 relaxation (101 atoms): 293 s on 8 vCPUs (AMD EPYC).", "vdW-DF2 single point (101 atoms): 155 s on 16 vCPUs (AMD EPYC)."]}